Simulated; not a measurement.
{"step": "CHNH2* → NH2* + CH*", "face": "Mo(110)", "about": "Part of a network of reactions for the thermal atomic layer deposition of Mo on itself. The slab was cut from the crystal at rev-vdW-DF2's lattice (a = 3.149 Å), and is 6.7 Å thick, with its lowest 50% of atoms held. In rev-vdW-DF2's tests of this slab with Cl, CO and an adatom, a finer k-mesh than the energies' moved an energy of adsorption by up to 0.03 eV (1.5%), a wider cell (where the site was the same) by 0.02 eV (0.8%), and more held layers by 0.02 eV (0.9%), where the percentages are of those energies' mean size. ", "method": "Plane-wave PAW DFT in our DFT code. rev-vdW-DF2 made the structures and vibrations, from starts that learned potentials proposed, and r²SCAN+rVV10, optB88-vdW and RPBE are single points on those structures. optB88-vdW is close kin to rev-vdW-DF2, so their agreement shows little, and RPBE has no dispersion, so it binds large fragments too weakly. A star marks what is adsorbed. Each fragment is alone in its cell on a clean face, where a film that grows is crowded and rough. Energies are electronic, with no zero-point energy unless they say so. The slab is Mo64, with its lowest 32 atoms held, in a cell of 1.12 nm² by 22.5 Å, with a dipole correction. Its k-mesh is 2×2 shifted for structures and 3×3 for energies, which are extrapolated from a Gaussian smearing of 0.2 eV. Each energy had a search for lower electronic states. rev-vdW-DF2's also tested for a magnet, and the other methods have spin only where it found one. Wavenumbers are with the slab held still, so by the reduced mass the stretch of a bond to one of its atoms is too low, by up to about half where that atom is much the lighter. Reactants and products are each at their lowest found, and apart, from runs that aren't among those timed here. Atoms count as bonded within 1.22 times the sum of their covalent radii plus 0.1 Å, and hollows of different stacking aren't told apart.", "search": "The learned potential PET-MAD began 18 scans and 40 guesses with the bonds half made, and refined the lowest, which it also tried at 24 other places. Another learned potential climbed from 32 copies of the lowest tops. DFT tried 3 of the lowest paths, and a lower one may exist. Moves between sites and conformers are taken to be faster than the step. One calculator jumped between all these structures, which is the likely cause of any warning on its trajectory's energy.", "known_errors": ["Against 15 barriers of small molecules on Ru, Rh, Ir and NiAl, derived from measurements (three are those of functionals that match molecular beams, one of them RPBE), the mean absolute error was 0.41 eV (46% of the mean size) in rev-vdW-DF2, 0.50 (55%) in r²SCAN+rVV10, 0.35 (39%) in optB88-vdW and 0.16 (18%) in RPBE. On average rev-vdW-DF2 put the 7 from the gas 0.56 eV (77%) too low, the 5 splittings on the surface 0.29 eV (31%) too low and the 3 recombinations 0.28 eV (22%) too high. In rev-vdW-DF2, 29 differences between them of over 0.2 eV (0.87 on average) were 58% off, and 86% had the right sign. So rev-vdW-DF2 missed our pass mark (0.2 eV and 25%, with differences under 50% off and 85% right in sign). RPBE met it. Trends between faces are barely tested. No measured case had a halogen, a precursor or a large ligand, or was on Mo or a silicide.", "A random 162 steps were searched again on PET-MAD alone, about three times as hard and from another seed. In rev-vdW-DF2 its top was over 0.1 eV lower (about 14% of a typical barrier) in 24, and that much higher in 11. Only 10 of the lower ones were converged saddles that lead to the products, and those were at most 0.5 eV lower.", "As a test of the program alone, VASP made r²SCAN+rVV10 single points on the same structures for 1099 steps of smaller fragments without spin. Its barriers differed from our DFT code's by a mean 0.004 eV (0.6% of their mean size), and by at most 0.03."], "outcome": "The top is a saddle that was converged on DFT's forces, with a negative curvature along its mode. DFT relaxations from its two sides gave the structures before and after it. Those could stop at 0.05 eV/Å, so either may be a shelf and no true minimum.", "top_above_the_reactants_eV": {"rev-vdW-DF2": 0.63, "r²SCAN+rVV10": 0.65, "optB88-vdW": 0.59, "RPBE": 0.59, "range": "0.06 eV, 10% of their mean size (0.06 eV without RPBE)"}, "reaction_energy_eV": {"rev-vdW-DF2": -1.33, "r²SCAN+rVV10": -1.47, "optB88-vdW": -1.38, "RPBE": -1.33, "range": "0.14 eV, 10% of their mean size (0.14 eV without RPBE)", "signs": "agree"}, "rates": {"about": "By transition-state theory, at kT/h over the highest in free energy of the top and the two sides, with no tunnelling, diffusion or count of equivalent paths. Where two fragments meet, a constant is per site, and is to be multiplied by both coverages. The adsorbate's atoms vibrate harmonically on a rigid slab, with imaginary modes and those under 50 cm⁻¹ raised to that, which understates the entropy of what is loosely bound.", "°C": [200, 300, 400], "forward": {"rev-vdW-DF2_zero_point_change_to_the_top_eV": -0.08, "rev-vdW-DF2_prefactor_over_the_top_at_300_°C_per_s": "2.0e+13", "log10_rate_constant_per_s": {"rev-vdW-DF2": [7.4, 8.5, 9.3], "r²SCAN+rVV10": [7.2, 8.3, 9.1], "optB88-vdW": [7.8, 8.8, 9.6], "RPBE": [7.8, 8.9, 9.6], "range": [0.6, 0.6, 0.5], "range_without_RPBE": [0.6, 0.5, 0.5]}}, "backward": {"rev-vdW-DF2_zero_point_change_to_the_top_eV": -0.01, "rev-vdW-DF2_prefactor_over_the_top_at_300_°C_per_s": "1.1e+13", "log10_rate_constant_per_s": {"rev-vdW-DF2": [-7.7, -4.1, -1.5], "r²SCAN+rVV10": [-9.4, -5.4, -2.7], "optB88-vdW": [-7.8, -4.1, -1.6], "RPBE": [-7.3, -3.8, -1.2], "range": [2.1, 1.6, 1.5], "range_without_RPBE": [1.7, 1.3, 1.2]}}}, "in_rev-vdW-DF2": {"apart": {"CHNH2*": "C to 3 Mo; H to 1 Mo; N to 1 Mo", "CH*": "C to 4 Mo", "NH2*": "N to 2 Mo"}, "along_the_path": {"before": {"eV_against_the_top_on_the_structures_mesh": -0.58, "parting_C1–N3_Å": 1.45, "bonded": "C to 3 Mo; H to 1 Mo; N to 1 Mo"}, "top": {"eV_against_the_top_on_the_structures_mesh": 0.0, "parting_C1–N3_Å": 1.93, "bonded": "C to 3 Mo; N to 1 Mo"}, "after": {"eV_against_the_top_on_the_structures_mesh": -2.01, "parting_C1–N3_Å": 3.48, "bonded": "C to 4 Mo; N to 2 Mo"}}, "at_the_top": {"bonds_to_the_slab_Å": {"C1–Mo(s)": [2.13, 2.16, 2.33], "N3–Mo(s)": [2.07]}, "own_bonds_Å": {"C1–H2": 1.1, "N3–H4": 1.02, "N3–H5": 1.02}, "bader_charge_e": -0.91, "bader_charges_e": {"C1": -0.73, "H2": 0.07, "N3": -1.0, "H4": 0.37, "H5": 0.37}, "work_function_eV": {"clean": 4.84, "with_it": 4.28}, "d_band_centre_of_the_bonded_atoms_when_clean_eV": -0.21, "largest_move_of_a_slab_atom_Å": 0.13, "wavenumbers_cm-1": "491i 117 171 383 425 473 479 589 706 714 930 1473 2988 3357 3471", "structure_Å": "C1 0.00 0.00 1.44; H2 0.32 -0.34 2.43; N3 -1.42 1.08 2.19; H4 -1.95 0.45 2.80; H5 -0.94 1.80 2.73; Mo(s) -0.66 -1.51 0.05; Mo(s) -1.59 1.10 0.13; Mo(s) 1.20 1.10 0.06"}}, "run_times": ["a search for a fragment's poses with the learned potential PET-MAD (69 atoms): 70 s on 16 vCPUs (AMD EPYC).", "a search for a step's saddles with the learned potential PET-MAD (69 atoms): 541 s on 16 vCPUs (AMD EPYC).", "rev-vdW-DF2 search for a saddle and its ends in our DFT code, with the learned potential PET-MAD choosing the steps (69 atoms): 2,137 s on 16 vCPUs (Intel Xeon).", "rev-vdW-DF2 relaxation of a slab in our DFT code (64 atoms): 29 s on 16 vCPUs (AMD EPYC).", "rev-vdW-DF2 single point on a slab in our DFT code, with a search for lower electronic states, 3 runs (64 to 69 atoms): 19 to 245 s each on 16 vCPUs (AMD EPYC).", "r²SCAN+rVV10 single point on a slab in our DFT code, with a search for lower electronic states, 2 runs (64 to 69 atoms): 123 to 124 s each on 16 vCPUs (AMD EPYC).", "optB88-vdW single point on a slab in our DFT code, with a search for lower electronic states, 2 runs (64 to 69 atoms): 37 to 42 s each on 16 vCPUs (AMD EPYC).", "RPBE single point on a slab in our DFT code, with a search for lower electronic states, 2 runs (64 to 69 atoms): 32 to 44 s each on 16 vCPUs (AMD EPYC).", "searches for saddles and their ends with a learned potential, and not DFT (69 atoms): 19 s on one shared H100.", "rev-vdW-DF2 force constants of an adsorbate by finite differences in our DFT code (69 atoms): 347 s on 16 vCPUs (AMD EPYC)."]}